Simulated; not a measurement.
{"formula": "Mg2ZrPt5", "space_group": "I4/mmm", "property": "electric field gradients and quadrupole couplings", "method": {"name": "r²SCAN", "program": "dft", "known_error": "These runs use's own PAW data, which differ from the ground state's."}, "notes": ["The gradients are for atoms at rest. Vzz is the tensor's principal value of largest size. A coupling is the size of eQVzz/h, for the isotope's tabulated quadrupole moment Q (Stone, IAEA, INDC(NDS)-0833, 2021). A site's number counts its element's sites in the structure's order.", "Spin–orbit coupling is left out, which can move the gradients at and beside Pt. In our tests it moved some heavy elements' by next to nothing, and Bi's in Bi₂Se₃ by over half."], "caution": "Some of these results are doubtful; see the notes after them.", "structure": {"cell": {"a": 4.07, "c": 15.336}, "sites": [["Mg", "4e", 0, 0, 0.2516], ["Zr", "2a", 0, 0, 0], ["Pt", "2b", 0, 0, 0.5], ["Pt", "8g", 0, 0.5, 0.13]], "relaxed_in": "r²SCAN", "starting_structure": "a calculated one from the Alexandria database"}, "values": {"sites": {"Mg": {"Vzz_1e21_V_per_m2": -0.55, "asymmetry": 0.0, "isotope": "25Mg", "quadrupole_coupling_size_MHz": 2.63, "highest_NQR_line_MHz": 0.79}, "Zr": {"Vzz_1e21_V_per_m2": -3.65, "asymmetry": 0.0, "isotope": "91Zr", "quadrupole_coupling_size_MHz": 15.5, "highest_NQR_line_MHz": 4.66}, "Pt1": {"Vzz_1e21_V_per_m2": -21.4, "asymmetry": 0.0, "Vzz_axis": "along c"}, "Pt2": {"Vzz_1e21_V_per_m2": 15.0, "asymmetry": 0.65, "Vzz_axis": "along c"}}}, "ground_state": {"method": "r²SCAN", "program": "dft", "energy_above_hull_meV_per_atom": 48, "magnetic_order": "none"}, "notes_on_the_results": {"notes": ["By Löwdin's projections in the DFT code, Pt1's d orbitals hold 9.06 electrons, and dxy + dx²−y² − (dxz + dyz)/2 − dz² is −0.06, with z along the axis of Vzz; Pt2's d orbitals hold 9.18 electrons, and dxy + dx²−y² − (dxz + dyz)/2 − dz² is −0.05, with z along the axis of Vzz. These counts move charge from anions to cations, so they compare only between sites with like neighbours, and to about 0.03 electron. A positive imbalance makes Vzz more positive, but uneven p orbitals, which aren't counted, often outweigh it.", "The gradient at Pt1 and Pt2 is what is left of large parts that cancel.", "At Mg and Zr, a coarser mesh of k-points may change the gradient by up to a quarter, or by 0.04 × 10²¹ V/m² where it is small.", "We haven't compared a gradient at Pt1 and Pt2 with measurement, so the known error doesn't cover it."]}, "run_times": {"this_property": ["r²SCAN single point with electric field gradients (8 atoms, 3,087 k-points): 45 s on 4 vCPUs (Intel Xeon).", "r²SCAN single point with electric field gradients on a coarser k-mesh as a check (8 atoms, 1,728 k-points): 60 s on 4 vCPUs (Intel Xeon).", "r²SCAN single point (8 atoms, 800 k-points): 19 s on 4 vCPUs (AMD EPYC).", "Together these used 8.3 vCPU-minutes."]}}